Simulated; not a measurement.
{"formula": "In2Te2Se", "space_group": "Cc", "property": "point defect", "of": {"defect": "Se on In's site", "site": ["In", "4a", 0.046, 0.2575, 0.5094]}, "method": {"name": "r²SCAN+rVV10 supercell at one k-point, searched from several starting structures in PBEsol, corrected for its size, and set against HSE06's band edges", "program": "VASP 6.6.1, with our DFT code for the band edges and the permittivity, and pydefect 0.10.1 for the correction", "known_error": "This sort of defect wasn't checked systematically, but donors' levels deeper than 0.1 eV were 0.4 eV from measured ones on average, and anion vacancies' 0.6 eV, and localised holes were up to 0.8 eV too deep; formation energies were 0.5 eV off for Schottky and Frenkel pairs, nearly all in halides, and a like calculation of neutral oxygen vacancies was 0.8 eV off."}, "notes": ["Charges from +3 to −1 were calculated, in a supercell of 50 atoms whose images lie 12.2 Å apart. There, at one mean-value k-point, away from Γ, VASP relaxed 20 defect structures with PBEsol, and then, with r²SCAN+rVV10, the best at each charge that the defect held. A relaxation stops, often at its first step in the second functional, once it is predicted to gain under 4 meV more in the first or 8 meV in the second, and that gain is counted. One that runs out of steps may have up to 50 meV left. The size correction (after Kumagai and Oba) uses a static permittivity of 10.8 to 15.1 by axis. Of two sites it is on the one that is lowest at a charge of +3, by 0.32 eV in PBEsol. Its other charges were started only there, and on another site its levels may differ.", "The remaining notes are on the crystal's structure and ground state.", "The gap in r²SCAN+rVV10 is typically 20 to 30% too narrow, by our tests.", "With spin–orbit coupling a gap in r²SCAN+rVV10 is usually too narrow, so it needn't be nearer the real one than the gap without."], "caution": "Some of these results are doubtful; see the notes after them.", "values": {"host_band_gap_eV": 1.69, "stable_charges": [2, 1, 0, -1], "transition_levels": [{"charges": "+2/+1", "above_valence_band_eV": 0.01, "below_conduction_band_eV": 1.68}, {"charges": "+1/0", "above_valence_band_eV": null, "below_conduction_band_eV": null}, {"charges": "0/-1", "above_valence_band_eV": 0.71, "below_conduction_band_eV": 0.98, "kind": "hole localised at the defect"}], "formation_energy_with_fermi_level_at_valence_band_top_eV": {"+3": 2.12, "+2": 1.39, "+1": 1.39, "0": 1.84, "-1": 2.54}, "formation_energy_with_fermi_level_in_mid_gap_eV": 1.7, "growth_for_these_energies": {"favours_the_defect": "most", "chemical_potentials_from_elements_at_0_K_eV": {"Se": -0.44, "In": -1.03}, "in_equilibrium_with": ["the phases into which the crystal would decompose, in its place", "solid In₂Te₃ from our own calculations", "solid In₂Se₃ (structure by analogy)", "solid In₂Te₅ from the Materials Project"]}, "opposite_growth": {"chemical_potentials_from_elements_at_0_K_eV": {"Se": -0.7, "In": -0.64}, "in_equilibrium_with": ["the phases into which the crystal would decompose, in its place", "solid In₂Te₃ from our own calculations", "solid In₂Se₃ (structure by analogy)", "solid In₇Te₁₀ from the Materials Project"], "adds_to_formation_energy_eV": 0.65}, "unpaired_electrons": {"+2": 1, "+1": 0, "0": 1, "-1": 0}, "capture_of_a_carrier": {"charge_before": 0, "captures": "electron", "zero_phonon_line_eV": 0.98, "relaxation_energy_eV": 0.39, "mean_phonon_energy_meV": 16, "huang_rhys_factor": 23.6, "classical_barrier_to_nonradiative_capture_eV": 0.23, "emission_peak_if_radiative_eV": 0.59, "emission_width_at_300_K_eV": 0.34}}, "structure": {"cell": {"a": 7.445, "b": 12.829, "c": 7.536, "beta": 109.44}, "sites": [["In", "4a", 0, 0.0895, 0], ["In", "4a", 0.046, 0.2575, 0.5094], ["Te", "4a", 0.1494, 0.2773, 0.9034], ["Te", "4a", 0.1939, 0.076, 0.3937], ["Se", "4a", 0.1397, 0.4185, 0.3629]], "relaxed_in": "r²SCAN+rVV10", "starting_structure": "a calculated one, made by putting other elements into a structure from the Materials Project or the Crystallography Open Database and relaxing it with the learned potential PET-OMat"}, "ground_state": {"method": "r²SCAN+rVV10", "program": "our DFT code", "energy_above_hull_meV_per_atom": 11, "magnetic_order": "none"}, "notes_on_the_results": {"notes": ["Aligned by the mean electrostatic potential, HSE06's valence-band top lies 0.24 eV below r²SCAN+rVV10's, and its conduction-band bottom 0.16 eV above r²SCAN+rVV10's, whose gap is 1.28 eV with the supercell's settings. These values leave out spin–orbit coupling, which narrows the ground state's gap by 0.17 eV. Unless it is said below, a deep level stays put while those edges move, so its depth changes by that edge's shift.", "The level (+1/0) isn't settled, since if the localised hole comes out too deep, it comes out too near the valence band. The crossing (+1/−1) doesn't depend on that, and lies 0.58 eV above the valence-band top. At the level (0/−1) the hole is localised on and around one Te (one with 2 In neighbours). Its energy is taken from the orbital that it empties, in the distorted cell with that orbital filled, since r²SCAN would spread it out, and moves with the valence-band top from r²SCAN to HSE06.", "At a charge of +2, with one unpaired electron and 37% of the atoms' spin on one Te, it has 1 Se at 2.35 Å and 2 Te at 2.76 to 2.98 Å, where In had 1 Se at 2.55 Å and 3 Te at 2.83 Å (of which 1 Te is now 3.20 Å away), and one Se atom has moved 0.7 Å towards the defect's site, and one Se and one Te have formed a bond of 2.78 Å. At a charge of +1, it has 1 Se at 2.40 Å and 3 Te at 2.90 to 2.97 Å, where In had 1 Se at 2.55 Å and 3 Te at 2.83 Å. At a charge of −1, it has 1 Se at 2.39 Å and 1 Te at 2.72 Å, where In had 1 Se at 2.55 Å and 3 Te at 2.83 Å (of which 2 Te are now 3.12 to 3.72 Å away), and lies 0.9 Å off the site. At a charge of 0 the defect has the localised hole. 41% of its orbital is on one Te, with 30% on one Se nearby. The Te's 2 bonds to In, of 2.73 Å, lengthen by 0.08 Å.", "These energies put the crystal 11 meV per atom above its competing phases of other formulas, which is within the functional's error, so it is taken as level with them, which narrows the chemical potentials' range or fixes them.", "At a charge of 0 the defect can capture an electron from the conduction-band bottom, which frees 0.98 eV. The atoms then move, by 5.2 amu^½ Å in mass-weighted distance, and give 0.39 eV to phonons, so the emission peaks at 0.59 eV. Of that relaxation, 0.05 eV is the correction for the cell's size, mostly for the ions' polarisation beyond it. The motion and its forces are only those within the cell. By the forces that set off that motion, the phonons' mean energy is 16 meV, and so the Huang–Rhys factor is 24. That makes the band 0.19 eV wide at half its height in the cold, and 0.34 eV at 300 K. The two states' parabolas cross 0.23 eV up, which is the classical barrier to capture without light. Any error in HSE06's gap passes into these energies. Stiff modes rule the phonons' mean energy, so the Huang–Rhys factor is a lower bound. In our tests in GaN, this method's emission peaks were 0.15 to 0.9 eV too low.", "That near the valence-band top, and at so high a charge, (+2/+1) may not lie in the gap at all, given the error of the correction for the cell's size.", "These numbers aren't settled, and are only for information. Counted from the valence-band top, the runs put the level (+1/0) at 0.44 eV.", "At a charge of +3, where it isn't stable, the last carriers may be the band's own, which only so small a cell holds near the defect. The level (+2/+1) lies inside r²SCAN's own valence band, and would leave the gap if it moved with that edge to HSE06's. The charge 0 is stable by only 0.13 eV, which is within this method's error, so it may not be stable at all. Only the nearest neighbours are listed, so longer bonds may be left out."]}, "run_times": {"this_property": ["Our DFT code, r²SCAN single point, 2 runs (10 atoms): 18 s (3×3×3 k-mesh) and 29 s (5×5×5 k-mesh) on 4 vCPUs.", "Our DFT code, r²SCAN single point with band energies, 3 runs (10 atoms): from 8 s (3×3×3 k-mesh, bands at 5 k-points) to 52 s (3×3×3 k-mesh, bands at 76 k-points) on 4 vCPUs, summing to 79 s.", "Our DFT code, HSE06 single point with band energies (10 atoms, 60 k-points, bands at 3 k-points): 2.7 min on 32 vCPUs (Intel Xeon).", "Our DFT code, r²SCAN DFPT Γ-point phonons, permittivity and Born charges with their ground state (10 atoms, 84 k-points, 135-point k-mesh for the density and further k-points of its own for the field's response): 7.0 min on 4 vCPUs (AMD EPYC).", "pydefect, finite-size charge corrections, 27 runs: 2 to 3 s each on 4 vCPUs, summing to 69 s.", "Its runs, timed or not, include those on the perfect crystal, and any on an element, but not those behind its hull of competing phases."]}}